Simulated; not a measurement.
{"formula": "CaBi2", "space_group": "Cmcm", "property": "relaxed structure and ground state", "method": {"name": "PBE", "program": "dft", "in_general": "The crystal is relaxed with density functional theory in a plane-wave PAW code, using PBE, a GGA functional, with spin. DFT starts from a learned potential's guess (PET-MAD or PET-OMat) where that lies near the starting structure, and from the starting structure too where the guess goes far. A few collinear magnetic orders are tried wherever a moment survives, and the relaxation keeps the starting symmetry unless such an order lowers it. All this is at 0 K, for perfectly ordered crystals, without zero-point energy, spin–orbit coupling, a Hubbard U or long-range dispersion forces."}, "structure": {"cell": {"a": 4.811, "b": 17.138, "c": 4.585}, "sites": [["Ca", "4c", 0, 0.0989, 0.25], ["Bi", "4c", 0, 0.4344, 0.25], ["Bi", "4c", 0, 0.7425, 0.25]], "relaxed_in": "PBE", "starting_structure": "a measured one from the Crystallography Open Database", "before_relaxation": {"space_group": "Cmcm", "cell": {"a": 4.697, "b": 17.069, "c": 4.613}, "sites": [["Ca", "4c", 0, 0.0974, 0.25], ["Bi", "4c", 0, 0.4342, 0.25], ["Bi", "4c", 0, 0.7449, 0.25]]}}, "values": {"volume_Å3_per_atom": 31.5, "density_g_per_cm3": 8.05, "formation_energy_eV_per_atom": -0.547, "band_gap_eV": 0.0, "magnetic_order": "none"}, "measured": ["Measured at an unlisted temperature: a = 4.697 Å, b = 17.069 Å and c = 4.613 Å (Winiarski et al., Physical Chemistry Chemical Physics, 2016; COD 7226121). The relaxed volume is 2.2% larger. In the measured cell, the relaxed fractional coordinates put every atom within 0.05 Å of its measured place."], "notes_on_the_results": {"notes": ["Relaxed CaBi₂: space group Cmcm, 6 atoms in the primitive cell, 31.50 Å³ per atom, 8.05 g/cm³", "Neighbours: Ca has 10 Bi at 3.37 to 3.71 Å and 2 Ca at 4.09 Å. Bi1 has 2 Bi at 3.21 Å and 6 Ca (4 at 3.37 and 2 at 3.71 Å). Bi2 has 4 Bi at 3.33 Å and 4 Ca (2 at 3.44 and 2 at 3.56 Å).", "Formation energy: −0.547 eV per atom, from fcc Ca (space group Fm-3m) and rhombohedral Bi (space group R-3m).", "Magnetism: no moments survive from a start with parallel spins.", "Band gap (PBE): none, so it is a metal. The density of states at the Fermi level, averaged over about 0.1 eV, is 0.34 per eV per atom."]}, "run_times": {"this_calculation": ["PBE single point, 4 runs (6 atoms): from 5 s (160 k-points, light settings) to 20 s (480 k-points) on 4 vCPUs, summing to 40 s.", "PBE relaxation (6 atoms, 224 k-points, 5 steps): 18 s on 4 vCPUs (Intel Xeon).", "PBE relaxation (6 atoms, 480 k-points, 4 steps): 8 s on 16 vCPUs (AMD EPYC).", "PBE single point with band energies (6 atoms, 280 k-points, bands at 214 k-points): 12 s on 4 vCPUs (AMD EPYC).", "Together these used 6.8 vCPU-minutes."]}}